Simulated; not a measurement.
{"formula": "K3Mo2Br9", "space_group": "P6_3/m", "property": "effective masses", "method": {"name": "r²SCAN+U+rVV10 without spin–orbit coupling or phonons, as the bare bands' conductivity masses, averaged over each edge's carriers at 300 K", "program": "The DFT code and BoltzTraP2 26.3.1"}, "notes": ["A carrier's mass is the harmonic mean over directions.", "The distance to the next band is the least at one k-point, among the states within 0.1 eV of the edge.", "The masses are averaged over magnetic domains.", "The moments are held in their order, which a real crystal may have lost at 300 K. Another order, even of nearly the same energy, can halve or double a heavy mass.", "Values are capped at 50 mₑ. A heavier mass is only rough, and the interpolation's noise can make it far too light.", "These masses can depend strongly on the U, and with the same U two codes differed by a quarter in one of our tests. Real carriers in such a crystal may hop as small polarons, which are left out.", "The remaining notes are on the crystal's structure and ground state.", "r²SCAN+U+rVV10 can choose the wrong magnetic order, or give one to a crystal that really has none."], "caution": "Some of these results are doubtful; see the notes after them.", "structure": {"cell": {"a": 7.373, "c": 18.609}, "sites": [["K", "2a", 0, 0, 0.25], ["K", "4f", "1/3", "2/3", 0.0567], ["Mo", "4f", "1/3", "2/3", 0.6623], ["Br", "6h", -0.0044, 0.4497, 0.25], ["Br", "12i", 0.1146, 0.3366, 0.5868]], "relaxed_in": "r²SCAN+U+rVV10 (U = 2.7 eV on Mo)", "starting_structure": "a measured one from the Crystallography Open Database"}, "values": {"electron_mass_mₑ": 2.7, "electron_masses_by_direction_mₑ": {"in the ab plane": 2.0, "along c": 8.6}, "electron_density_of_states_mass_mₑ": 2.6, "effective_density_of_conduction_states_at_300_K_per_cm3": 1e+20, "distance_to_the_next_conduction_band_of_its_spin_eV": 0.0, "hole_mass_mₑ": 5.5, "hole_masses_by_direction_mₑ": {"in the ab plane": 3.7, "along c": "over 50"}, "hole_density_of_states_mass_mₑ": 7.0, "effective_density_of_valence_states_at_300_K_per_cm3": 4.6e+20, "distance_to_the_next_valence_band_of_its_spin_eV": 0.0}, "ground_state": {"method": "r²SCAN+U+rVV10", "program": "dft", "energy_above_hull_meV_per_atom": 0, "magnetic_order": "antiferromagnetic"}, "notes_on_the_results": {"notes": ["Holes: 3.71 mₑ in the ab plane and 200 along c, with a harmonic mean of 5.52. Their density-of-states mass, with all bands and valleys, is 6.95 mₑ. Two bands of one spin meet at the edge.", "The magnetic cell is twice as large as the crystal's primitive cell. That folds the bands, so the next band can be the same one, brought from another wavevector.", "The remaining notes are on the crystal's structure and ground state.", "The gap in r²SCAN+U+rVV10 may be too narrow, but a U on Mo or W can also open a gap in a crystal that is really a metal.", "A U works against bonds between atoms of Mo or W, and favours moments in their place: in our tests with r²SCAN, it removed the pairs of MoO₂'s measured structure, and took the real La₂Mo₂O₇ from 9 to 67 meV per atom above the hull. Here such atoms have moments and lie near enough to bond, so those moments, the structure and any gap may be false, and the crystal may seem more stable than it is."], "on_the_method": {"known_error": "We have no test on magnets or on bands as narrow as its holes', whose masses depend strongly on the functional and the U, and whose real carriers often hop as small polarons."}}, "run_times": {"this_property": ["r²SCAN+U+rVV10 single point with band energies, 7 runs (56 atoms, 24 k-points, spin-polarised): from 1.7 min (bands at 15 k-points) to 8.5 min (bands at 160 k-points) on 16 vCPUs (AMD EPYC), summing to 43 min.", "BoltzTraP2, band interpolation and Boltzmann transport (56 atoms, 52 bands, 198 irreducible k-points): 10 s on 4 vCPUs (AMD EPYC).", "Together these used 11 vCPU-hours."]}}